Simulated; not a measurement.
{"film": "amorphous In–Zn oxide (In:Zn = 1:1)", "defect": "one added H", "method": "Plane-wave PAW DFT in VASP 6.6.1, with the potentials In_d, Ga_d_GW, Zn, O and H, at 450 eV, in a periodic amorphous cell of about 72 metal atoms, made self-consistent at the one k-point (¼, ¼, ¼). Each run begins with a rough one in PBEsol, which in a charged cell gives a BRMIX warning, as it starts from neutral atoms. Every run is a single point at a structure that r²SCAN relaxed in our DFT code, in a cell that a learned potential had quenched. A defect's structure is a minimum from a search about one site. It needn't be the lowest there, nor its charge the stable one. The cell has one defect for about 100 O, and a uniform background cancels any charge. Its O are matched to the perfect film's by the least movement, which also names any vacant site, and a distance from the defect is from the nearest of that site and its H. r²SCAN and LAK are meta-GGAs, and HSE06 is a screened hybrid. A shift is a core electron's binding energy, as XPS sees it, less its element's mean in the perfect cell. An initial-state shift has no hole, and is that of the depth of r²SCAN's 1s level, for the metals too. A shift with the hole comes from the cost in total energy of taking an electron from one atom's O 1s, In 3d, Ga 2p or Zn 2p shell and out of the cell, while the valence electrons relax, without spin, and the atoms and the other core electrons are held. That cost less the 1s level's depth is set against its mean over eight O, or two atoms of that metal, drawn at random from the perfect cell, and the difference is added to the initial-state shift. A defect's cell is aligned with the perfect one on the levels of the half of the atoms that lie furthest from the defect. The atoms described are any hydroxyl's O, the nearest metal to any H on metal and, where electrons are trapped, the nearby metal or pair of metals whose spheres gain most s electrons in r²SCAN. Beside an H, those must also match the metals that hold the electrons in our DFT code. If that leaves no O or no metal, the most changed one is added, which is that within 4 Å whose 1s level the defect moves most, up or down. In, Ga and Zn count as bonded to O within 2.65, 2.35 and 2.5 Å, and to H within 2.45, 2.2 and 2.25, and H to O within 1.3.", "film's_making": "The film is modelled by 7 cubic, periodic and stoichiometric cells of 162 atoms, with no surface and no hydrogen of their own. A learned potential cooled each from a melt, at 10 K/ps from 1,900 to 700 K, at no pressure. 5 more of this film's cells were dropped for beginning to crystallise. r²SCAN relaxed the cells to zero pressure, though a cube keeps a shear stress of about 1 GPa, and aged them: it put a vacancy (neutral, and +2) or a proton at each O, or a hydride beside each metal atom, relaxed, undid that and relaxed again, and kept any form that was over 0.04 eV lower with no O–O or metal–metal bond. A wider search can still find lower ones. A sputtered or ALD film isn't made so, and its structure may differ.", "known_errors": "An initial-state shift can have the wrong sign beside a defect: in our first 450 or so defects, r²SCAN's hole added 0.4 to 1.0 eV at a hydroxyl, and took 0.3 to 1.0 eV from a metal with trapped electrons, 0.2 ± 0.1 from a hydride's metal and 0.1 ± 0.2 from an O beside a vacancy. Beside a charged defect that was alone, with no free carriers, the shifts would be roughly 0.2 eV higher for each positive charge and lower for each negative one, which can be 100% of them, and that isn't added. The few drawn atoms leave the zero of the shifts with a hole unsure by about 0.04 eV, or 8% of a shift of 0.5 eV. In five defects' cells, a cutoff of 600 eV or four k-points moved r²SCAN's shifts by at most 0.01 eV, or 2% of their mean size. Between gases, such shifts were within about 5% of those of PySCF with all electrons, though each metal had only two or three gases. No larger cell was tried, and no second code has repeated a film.", "lab_check": "Against hydroxyls' measured O 1s shifts in eight crystalline hydroxides and oxyhydroxides, r²SCAN's were 14% (0.16 eV) off on average, mostly too small, which passes our bar of 25%. LAK's and HSE06's were 12% off. In amorphous InGaZnO₄, ZnGa₂O₄ and ZnAl₂O₄, seven separations of O 1s from a metal's line, less the same in that metal's own oxide, were 92% (0.23 eV) off in r²SCAN, which misses that bar, though the sources themselves scatter by 0.1 to 0.3 eV. The shifts of metal–metal bonds in GaSe and InSe had the right sign and were 33% too small, but are too few for a test. No shift at a vacancy or a hydride was checked.", "series": "XPS shifts: added H atoms in amorphous In–Zn oxide (In:Zn = 1:1)", "cell": {"name": "cell 7, site 147", "atoms_with_no_defect": "In36 Zn36 O90", "side_Å": 12.81, "film's_density_g/cm³": 6.32}, "charge": "−1", "hydrogen_is": "H on metal", "atoms_within_4_Å_of_the_defect_or_described_below,_by_their_numbers_in_this_cell,_xyz_in_Å": "H 162: 0.00 0.00 0.00; Zn 54: -1.33 -0.61 0.67; In 0: 2.00 -0.29 0.27; O 103: 1.36 -0.71 -1.93; O 127: 1.04 0.45 2.40; O 147: -0.92 1.39 -2.08; In 2: 0.68 2.31 -1.17; Zn 69: -0.30 1.75 2.04; Zn 37: -0.39 -0.25 -2.81; O 132: -2.38 0.91 1.47; O 102: -0.60 2.85 0.49; O 89: 1.60 -2.48 0.18; O 87: 2.25 1.95 0.21; O 148: -1.05 -1.78 2.24; O 104: -2.33 -2.15 -0.09; Zn 61: 0.57 -2.85 1.78; In 6: 1.27 -2.80 -1.88; O 134: 3.26 -0.95 1.83; Zn 56: -2.61 2.77 0.78; Zn 52: -2.68 1.99 -2.03; In 35: -0.06 -0.64 3.87; O 116: 2.44 1.78 -2.55", "about_this_form": ["This form came from a search for H on metal, which usually isn't the lowest at this charge: in r²SCAN a hydroxyl beside a metal–metal bond is often lower.", "The film doesn't go back once this defect is undone, so its changes include a lasting rearrangement."], "atoms": [{"line": "O 1s of atom 132", "is": "the most changed O within 4 Å", "neighbours_(and_how_many_O_each_metal_has)": "Zn at 1.99 Å (4 O), Zn at 2.01 Å (3 O), In at 2.10 Å (4 O), Zn at 2.32 Å (4 O)", "from_the_defect_Å": 2.94, "in_the_perfect_film": "Zn at 1.94 Å (4 O), Zn at 1.94 Å (4 O), In at 2.04 Å (6 O)", "moved_from_there_Å": 0.31, "initial-state_shift_in_r²SCAN_eV": 0.31, "of_which_the_change_from_the_perfect_film_eV": 0.7, "shift_with_the_hole_eV": {"r²SCAN": 0.17, "LAK": 0.17, "HSE06": 0.16}}, {"line": "Zn 2p of atom 54", "is": "the nearest metal to an H on metal", "neighbours": "O at 1.98, 1.99 and 2.01 Å; H at 1.61 Å; nearest metal Zn at 2.92 Å", "from_the_defect_Å": 1.61, "in_the_perfect_film": "O at 1.92, 1.94, 2.02 and 2.03 Å; nearest metal Zn at 2.92 Å", "moved_from_there_Å": 0.28, "initial-state_shift_in_r²SCAN_eV": 0.68, "of_which_the_change_from_the_perfect_film_eV": 1.02, "shift_with_the_hole_eV": {"r²SCAN": 0.31, "LAK": 0.29, "HSE06": 0.3}}], "other_atoms_within_4_Å": {"columns": "the atom (and its neighbours), its distance from the defect in Å, its initial-state shift in r²SCAN, and the change in that from the perfect film, in eV", "rows": ["In 0 (6 O and 1 H, was 6 O) 2.04 0.15 0.58", "O 103 (In2Zn2) 2.47 0.07 -0.13", "O 127 (In2Zn2, was InZn2) 2.65 -0.37 0.03", "O 147 (InZn2) 2.67 -0.05 -0.05", "In 2 (5 O) 2.68 0.03 0.05", "Zn 69 (4 O) 2.70 0.41 0.21", "Zn 37 (4 O) 2.84 0.06 -0.04", "O 102 (InZn3) 2.95 0.25 0.35", "O 89 (In3Zn) 2.95 0.18 0.11", "O 87 (In3Zn) 2.98 0.17 0.24", "O 148 (InZn3) 3.05 -0.28 0.03", "O 104 (In2Zn2) 3.17 0.27 0.14", "Zn 61 (4 O) 3.41 -0.11 0.04", "In 6 (5 O) 3.60 0.01 0.01", "O 134 (In3Zn) 3.85 -0.65 -0.26", "Zn 56 (4 O) 3.88 0.10 0.29", "Zn 52 (4 O) 3.91 0.07 0.12", "In 35 (5 O) 3.93 -0.03 -0.47", "O 116 (In2Zn2) 3.95 0.05 0.00"]}, "initial-state_shifts_in_r²SCAN_of_the_cell's_90_O": {"mean_change_from_the_perfect_film_of_the_11_within_4_Å_eV": 0.1, "greatest_eV": {"here": 0.66, "at_the_same_sites_in_the_perfect_film": 0.75}, "number_over_+0.8_eV": {"here": 0, "at_the_same_sites_in_the_perfect_film": 0}}, "rough_addition_to_the_shifts_beside_the_defect_if_it_were_alone,_with_no_background_or_free_carriers,_as_a_point_charge_in_the_film's_calculated_static_permittivity_eV": -0.18, "mean_seconds_for_one_hole_on_16_vCPUs,_with_the_last_two_starting_from_r²SCAN's_orbitals": {"the start in PBEsol": 168, "r²SCAN": 349, "LAK": 344, "HSE06": 1623}, "run_times": ["r²SCAN ground state, with core levels and field gradients, in VASP, 2 runs (162 to 163 atoms): 746 to 801 s each on 16 vCPUs (AMD EPYC).", "single points with a core hole in r²SCAN, then LAK, then HSE06, in VASP, 2 runs (163 atoms): 2,464 to 2,504 s each on 16 vCPUs (Intel Xeon).", "LAK ground state, with core levels and field gradients, in VASP (163 atoms): 725 s on 16 vCPUs (AMD EPYC).", "HSE06 ground state, with core levels and field gradients, in VASP (163 atoms): 2,151 s on 16 vCPUs (AMD EPYC)."]}